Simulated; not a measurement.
{"formula": "Li3RhH6", "space_group": "Pnma", "property": "infrared spectrum", "method": {"name": "r²SCAN, from the harmonic vibrations at Γ and the Born charges", "program": "dft", "known_error": "In our tests of r²SCAN on 200 measured infrared and Raman lines of 41 crystals, half of the frequencies were within 1.6% and nine in ten within 7%, soft ones worst, but no intensity was compared with a measurement."}, "notes": ["By symmetry, the optical modes are 18Ag + 12B1g + 18B2g + 12B3g, seen in Raman spectra alone; 17B1u + 11B2u + 17B3u, seen in infrared spectra alone; and 12Au, seen in neither.", "Only a few kinds of bond are examined in naming a mode's motion, so it may also stretch others.", "The lines are at their harmonic, transverse frequencies, and a negative one is imaginary. Stability away from Γ wasn't calculated. Intensities are areas, averaged over directions and for a mole of the formula as it's written. A relative one has the largest as 100, and is null where symmetry forbids the line. Brackets give the direction of the field that is absorbed. Only the main shares of the kinetic energy are given.", "The remaining notes are on the crystal's structure and ground state.", "The gap in r²SCAN is typically 20 to 30% too narrow, by our tests."], "caution": "Some of these results are doubtful; see the notes after them.", "structure": {"cell": {"a": 8.43, "b": 4.729, "c": 8.467}, "sites": [["Li", "4c", 0.0427, 0.25, 0.1299], ["Li", "4c", 0.2236, 0.25, 0.7479], ["Li", "4c", 0.3995, 0.25, 0.0229], ["Rh", "4c", 0.2258, 0.25, 0.3967], ["H", "4c", 0.1171, 0.25, 0.5578], ["H", "4c", 0.3286, 0.25, 0.2345], ["H", "8d", 0.106, 0.0079, 0.3244], ["H", "8d", 0.1546, 0.5037, 0.9665]], "relaxed_in": "r²SCAN", "starting_structure": "a calculated one from the Materials Project"}, "values": {"infrared_active_lines": 45, "strongest_line_cm-1": null, "as_calculated_for_the_unstable_structure": {"strongest_line_cm-1": 1590, "its_intensity_km_per_mol": 2866, "total_intensity_km_per_mol": 9016, "highest_polar_longitudinal_frequency_cm-1": 2110, "lines": [{"frequency_cm-1": -194, "symmetry": "B1g", "relative_intensity": null, "raman_active": true, "kinetic_energy": "H 86%", "motion": "turns RhH₆ groups"}, {"frequency_cm-1": -165, "symmetry": "Au", "relative_intensity": null, "raman_active": false, "kinetic_energy": "H 74%, Li 21%", "motion": "turns RhH₆ groups"}, {"frequency_cm-1": 54, "symmetry": "B3g", "relative_intensity": null, "raman_active": true, "kinetic_energy": "Rh 68%, H 25%", "motion": "shifts RhH₆ groups"}, {"frequency_cm-1": 73, "symmetry": "Ag", "relative_intensity": null, "raman_active": true, "kinetic_energy": "Rh 85%", "motion": "shifts RhH₆ groups"}, {"frequency_cm-1": 92, "symmetry": "Au", "relative_intensity": null, "raman_active": false, "kinetic_energy": "Rh 83%", "motion": "shifts RhH₆ groups"}, {"frequency_cm-1": 100, "symmetry": "B1u (∥ c)", "relative_intensity": 0, "raman_active": false, "kinetic_energy": "Rh 79%, Li 16%", "motion": "shifts RhH₆ groups"}, {"frequency_cm-1": 110, "symmetry": "B1g", "relative_intensity": null, "raman_active": true, "kinetic_energy": "Rh 86%", "motion": "shifts RhH₆ groups"}, {"frequency_cm-1": 111, "symmetry": "Ag", "relative_intensity": null, "raman_active": true, "kinetic_energy": "Rh 73%, Li 22%", "motion": "shifts RhH₆ groups"}, {"frequency_cm-1": 114, "symmetry": "B3g", "relative_intensity": null, "raman_active": true, "kinetic_energy": "H 71%, Rh 23%", "motion": "turns RhH₆ groups"}, {"frequency_cm-1": 127, "symmetry": "B3u (∥ a)", "relative_intensity": 0, "raman_active": false, "kinetic_energy": "Li 68%, Rh 24%"}, {"frequency_cm-1": 128, "symmetry": "B2g", "relative_intensity": null, "raman_active": true, "kinetic_energy": "Rh 74%, Li 22%", "motion": "shifts RhH₆ groups"}, {"frequency_cm-1": 145, "symmetry": "B2u (∥ b)", "relative_intensity": 7, "raman_active": false, "kinetic_energy": "H 50%, Li 45%"}, {"frequency_cm-1": 149, "symmetry": "B2g", "relative_intensity": null, "raman_active": true, "kinetic_energy": "Rh 92%", "motion": "shifts RhH₆ groups"}, {"frequency_cm-1": 152, "symmetry": "Ag", "relative_intensity": null, "raman_active": true, "kinetic_energy": "Li 74%"}, {"frequency_cm-1": 163, "symmetry": "B3u (∥ a)", "relative_intensity": 0, "raman_active": false, "kinetic_energy": "Rh 72%, Li 24%", "motion": "shifts RhH₆ groups"}, {"frequency_cm-1": 182, "symmetry": "B1u (∥ c)", "relative_intensity": 3, "raman_active": false, "kinetic_energy": "Li 85%"}, {"frequency_cm-1": 184, "symmetry": "Au", "relative_intensity": null, "raman_active": false, "kinetic_energy": "Li 89%"}, {"frequency_cm-1": 200, "symmetry": "B2g", "relative_intensity": null, "raman_active": true, "kinetic_energy": "Li 83%"}, {"frequency_cm-1": 201, "symmetry": "Ag", "relative_intensity": null, "raman_active": true, "kinetic_energy": "Li 79%"}, {"frequency_cm-1": 207, "symmetry": "B2u (∥ b)", "relative_intensity": 3, "raman_active": false, "kinetic_energy": "Li 88%"}, {"frequency_cm-1": 218, "symmetry": "B1g", "relative_intensity": null, "raman_active": true, "kinetic_energy": "Li 87%"}, {"frequency_cm-1": 218, "symmetry": "B2u (∥ b)", "relative_intensity": 5, "raman_active": false, "kinetic_energy": "Li 60%, H 36%"}, {"frequency_cm-1": 222, "symmetry": "B3u (∥ a)", "relative_intensity": 12, "raman_active": false, "kinetic_energy": "Li 89%"}, {"frequency_cm-1": 232, "symmetry": "B3g", "relative_intensity": null, "raman_active": true, "kinetic_energy": "Li 83%, H 16%"}, {"frequency_cm-1": 237, "symmetry": "Au", "relative_intensity": null, "raman_active": false, "kinetic_energy": "Li 82%"}, {"frequency_cm-1": 246, "symmetry": "B3u (∥ a)", "relative_intensity": 3, "raman_active": false, "kinetic_energy": "Li 82%"}, {"frequency_cm-1": 247, "symmetry": "B1u (∥ c)", "relative_intensity": 0, "raman_active": false, "kinetic_energy": "Li 90%"}, {"frequency_cm-1": 254, "symmetry": "B2g", "relative_intensity": null, "raman_active": true, "kinetic_energy": "Li 91%"}, {"frequency_cm-1": 258, "symmetry": "B1u (∥ c)", "relative_intensity": 2, "raman_active": false, "kinetic_energy": "Li 82%, H 16%"}, {"frequency_cm-1": 265, "symmetry": "Ag", "relative_intensity": null, "raman_active": true, "kinetic_energy": "Li 93%"}, {"frequency_cm-1": 266, "symmetry": "B2g", "relative_intensity": null, "raman_active": true, "kinetic_energy": "Li 91%"}, {"frequency_cm-1": 275, "symmetry": "B1u (∥ c)", "relative_intensity": 11, "raman_active": false, "kinetic_energy": "Li 89%"}, {"frequency_cm-1": 279, "symmetry": "B3g", "relative_intensity": null, "raman_active": true, "kinetic_energy": "Li 96%"}, {"frequency_cm-1": 291, "symmetry": "Au", "relative_intensity": null, "raman_active": false, "kinetic_energy": "Li 76%, H 24%"}, {"frequency_cm-1": 291, "symmetry": "B1g", "relative_intensity": null, "raman_active": true, "kinetic_energy": "Li 91%"}, {"frequency_cm-1": 299, "symmetry": "B2u (∥ b)", "relative_intensity": 0, "raman_active": false, "kinetic_energy": "Li 65%, H 35%"}, {"frequency_cm-1": 302, "symmetry": "B1g", "relative_intensity": null, "raman_active": true, "kinetic_energy": "Li 83%, H 17%"}, {"frequency_cm-1": 308, "symmetry": "B3g", "relative_intensity": null, "raman_active": true, "kinetic_energy": "Li 89%"}, {"frequency_cm-1": 309, "symmetry": "Ag", "relative_intensity": null, "raman_active": true, "kinetic_energy": "Li 93%"}, {"frequency_cm-1": 309, "symmetry": "B2g", "relative_intensity": null, "raman_active": true, "kinetic_energy": "Li 91%"}, {"frequency_cm-1": 319, "symmetry": "B3u (∥ a)", "relative_intensity": 4, "raman_active": false, "kinetic_energy": "Li 98%"}, {"frequency_cm-1": 326, "symmetry": "Ag", "relative_intensity": null, "raman_active": true, "kinetic_energy": "Li 97%"}, {"frequency_cm-1": 334, "symmetry": "B2g", "relative_intensity": null, "raman_active": true, "kinetic_energy": "Li 97%"}, {"frequency_cm-1": 341, "symmetry": "B3u (∥ a)", "relative_intensity": 0, "raman_active": false, "kinetic_energy": "Li 97%"}, {"frequency_cm-1": 357, "symmetry": "Ag", "relative_intensity": null, "raman_active": true, "kinetic_energy": "Li 87%"}, {"frequency_cm-1": 373, "symmetry": "B2u (∥ b)", "relative_intensity": 6, "raman_active": false, "kinetic_energy": "H 73%, Li 24%", "motion": "turns RhH₆ groups"}, {"frequency_cm-1": 374, "symmetry": "Au", "relative_intensity": null, "raman_active": false, "kinetic_energy": "H 73%, Li 23%", "motion": "turns RhH₆ groups"}, {"frequency_cm-1": 378, "symmetry": "B1u (∥ c)", "relative_intensity": 0, "raman_active": false, "kinetic_energy": "Li 82%, H 18%"}, {"frequency_cm-1": 393, "symmetry": "B1u (∥ c)", "relative_intensity": 0, "raman_active": false, "kinetic_energy": "Li 93%"}, {"frequency_cm-1": 396, "symmetry": "B3g", "relative_intensity": null, "raman_active": true, "kinetic_energy": "H 80%, Li 17%", "motion": "turns RhH₆ groups"}, {"frequency_cm-1": 398, "symmetry": "B1g", "relative_intensity": null, "raman_active": true, "kinetic_energy": "H 76%, Li 21%", "motion": "turns RhH₆ groups"}, {"frequency_cm-1": 416, "symmetry": "B3u (∥ a)", "relative_intensity": 0, "raman_active": false, "kinetic_energy": "Li 90%"}, {"frequency_cm-1": 421, "symmetry": "B2g", "relative_intensity": null, "raman_active": true, "kinetic_energy": "Li 87%"}, {"frequency_cm-1": 457, "symmetry": "Ag", "relative_intensity": null, "raman_active": true, "kinetic_energy": "H 61%, Li 37%"}, {"frequency_cm-1": 457, "symmetry": "B2g", "relative_intensity": null, "raman_active": true, "kinetic_energy": "H 71%, Li 29%", "motion": "turns RhH₆ groups"}, {"frequency_cm-1": 462, "symmetry": "B3u (∥ a)", "relative_intensity": 0, "raman_active": false, "kinetic_energy": "H 69%, Li 30%", "motion": "turns RhH₆ groups"}, {"frequency_cm-1": 464, "symmetry": "B1u (∥ c)", "relative_intensity": 2, "raman_active": false, "kinetic_energy": "H 60%, Li 39%"}, {"frequency_cm-1": 684, "symmetry": "B3g", "relative_intensity": null, "raman_active": true, "kinetic_energy": "H 98%", "motion": "bends RhH₆ groups"}, {"frequency_cm-1": 687, "symmetry": "B2u (∥ b)", "relative_intensity": 2, "raman_active": false, "kinetic_energy": "H 98%", "motion": "bends RhH₆ groups"}, {"frequency_cm-1": 707, "symmetry": "Au", "relative_intensity": null, "raman_active": false, "kinetic_energy": "H 99%", "motion": "bends RhH₆ groups"}, {"frequency_cm-1": 712, "symmetry": "B1g", "relative_intensity": null, "raman_active": true, "kinetic_energy": "H 99%", "motion": "bends RhH₆ groups"}, {"frequency_cm-1": 728, "symmetry": "Au", "relative_intensity": null, "raman_active": false, "kinetic_energy": "H 99%", "motion": "bends RhH₆ groups"}, {"frequency_cm-1": 732, "symmetry": "B1g", "relative_intensity": null, "raman_active": true, "kinetic_energy": "H 99%", "motion": "bends RhH₆ groups"}, {"frequency_cm-1": 740, "symmetry": "B2u (∥ b)", "relative_intensity": 0, "raman_active": false, "kinetic_energy": "H 100%", "motion": "bends RhH₆ groups"}, {"frequency_cm-1": 743, "symmetry": "B3g", "relative_intensity": null, "raman_active": true, "kinetic_energy": "H 100%", "motion": "bends RhH₆ groups"}, {"frequency_cm-1": 760, "symmetry": "B3u (∥ a)", "relative_intensity": 0, "raman_active": false, "kinetic_energy": "H 99%", "motion": "bends RhH₆ groups"}, {"frequency_cm-1": 760, "symmetry": "B1u (∥ c)", "relative_intensity": 0, "raman_active": false, "kinetic_energy": "H 99%", "motion": "bends RhH₆ groups"}, {"frequency_cm-1": 762, "symmetry": "B2g", "relative_intensity": null, "raman_active": true, "kinetic_energy": "H 99%", "motion": "bends RhH₆ groups"}, {"frequency_cm-1": 764, "symmetry": "Ag", "relative_intensity": null, "raman_active": true, "kinetic_energy": "H 99%", "motion": "bends RhH₆ groups"}, {"frequency_cm-1": 793, "symmetry": "B3u (∥ a)", "relative_intensity": 0, "raman_active": false, "kinetic_energy": "H 98%", "motion": "bends RhH₆ groups"}, {"frequency_cm-1": 802, "symmetry": "B2g", "relative_intensity": null, "raman_active": true, "kinetic_energy": "H 98%", "motion": "bends RhH₆ groups"}, {"frequency_cm-1": 808, "symmetry": "B1u (∥ c)", "relative_intensity": 0, "raman_active": false, "kinetic_energy": "H 98%", "motion": "bends RhH₆ groups"}, {"frequency_cm-1": 814, "symmetry": "Ag", "relative_intensity": null, "raman_active": true, "kinetic_energy": "H 98%", "motion": "bends RhH₆ groups"}, {"frequency_cm-1": 829, "symmetry": "B2u (∥ b)", "relative_intensity": 0, "raman_active": false, "kinetic_energy": "H 99%", "motion": "bends RhH₆ groups"}, {"frequency_cm-1": 831, "symmetry": "Au", "relative_intensity": null, "raman_active": false, "kinetic_energy": "H 99%", "motion": "bends RhH₆ groups"}, {"frequency_cm-1": 836, "symmetry": "B1g", "relative_intensity": null, "raman_active": true, "kinetic_energy": "H 100%", "motion": "bends RhH₆ groups"}, {"frequency_cm-1": 840, "symmetry": "B3g", "relative_intensity": null, "raman_active": true, "kinetic_energy": "H 99%", "motion": "bends RhH₆ groups"}, {"frequency_cm-1": 852, "symmetry": "B2g", "relative_intensity": null, "raman_active": true, "kinetic_energy": "H 98%", "motion": "bends RhH₆ groups"}, {"frequency_cm-1": 859, "symmetry": "B1u (∥ c)", "relative_intensity": 0, "raman_active": false, "kinetic_energy": "H 97%", "motion": "bends RhH₆ groups"}, {"frequency_cm-1": 862, "symmetry": "Ag", "relative_intensity": null, "raman_active": true, "kinetic_energy": "H 97%", "motion": "bends RhH₆ groups"}, {"frequency_cm-1": 870, "symmetry": "B2u (∥ b)", "relative_intensity": 0, "raman_active": false, "kinetic_energy": "H 98%", "motion": "bends RhH₆ groups"}, {"frequency_cm-1": 870, "symmetry": "B3u (∥ a)", "relative_intensity": 0, "raman_active": false, "kinetic_energy": "H 98%", "motion": "bends RhH₆ groups"}, {"frequency_cm-1": 874, "symmetry": "Au", "relative_intensity": null, "raman_active": false, "kinetic_energy": "H 98%", "motion": "bends RhH₆ groups"}, {"frequency_cm-1": 874, "symmetry": "B3g", "relative_intensity": null, "raman_active": true, "kinetic_energy": "H 98%", "motion": "bends RhH₆ groups"}, {"frequency_cm-1": 879, "symmetry": "B1g", "relative_intensity": null, "raman_active": true, "kinetic_energy": "H 98%", "motion": "bends RhH₆ groups"}, {"frequency_cm-1": 942, "symmetry": "B3u (∥ a)", "relative_intensity": 0, "raman_active": false, "kinetic_energy": "H 99%", "motion": "bends RhH₆ groups"}, {"frequency_cm-1": 943, "symmetry": "Ag", "relative_intensity": null, "raman_active": true, "kinetic_energy": "H 98%", "motion": "bends RhH₆ groups"}, {"frequency_cm-1": 946, "symmetry": "B2g", "relative_intensity": null, "raman_active": true, "kinetic_energy": "H 99%", "motion": "bends RhH₆ groups"}, {"frequency_cm-1": 947, "symmetry": "B1u (∥ c)", "relative_intensity": 0, "raman_active": false, "kinetic_energy": "H 99%", "motion": "bends RhH₆ groups"}, {"frequency_cm-1": 1050, "symmetry": "Ag", "relative_intensity": null, "raman_active": true, "kinetic_energy": "H 97%", "motion": "bends RhH₆ groups"}, {"frequency_cm-1": 1050, "symmetry": "B1u (∥ c)", "relative_intensity": 0, "raman_active": false, "kinetic_energy": "H 97%", "motion": "bends RhH₆ groups"}, {"frequency_cm-1": 1050, "symmetry": "B3u (∥ a)", "relative_intensity": 0, "raman_active": false, "kinetic_energy": "H 97%", "motion": "bends RhH₆ groups"}, {"frequency_cm-1": 1059, "symmetry": "B2g", "relative_intensity": null, "raman_active": true, "kinetic_energy": "H 96%", "motion": "bends RhH₆ groups"}, {"frequency_cm-1": 1590, "symmetry": "B2u (∥ b)", "relative_intensity": 100, "raman_active": false, "kinetic_energy": "H 98%", "motion": "stretches Rh–H antisymmetrically"}, {"frequency_cm-1": 1601, "symmetry": "Au", "relative_intensity": null, "raman_active": false, "kinetic_energy": "H 98%", "motion": "stretches Rh–H antisymmetrically"}, {"frequency_cm-1": 1622, "symmetry": "B3g", "relative_intensity": null, "raman_active": true, "kinetic_energy": "H 98%", "motion": "stretches Rh–H antisymmetrically"}, {"frequency_cm-1": 1648, "symmetry": "B1g", "relative_intensity": null, "raman_active": true, "kinetic_energy": "H 98%", "motion": "stretches Rh–H antisymmetrically"}, {"frequency_cm-1": 1679, "symmetry": "B3u (∥ a)", "relative_intensity": 75, "raman_active": false, "kinetic_energy": "H 98%", "motion": "stretches Rh–H antisymmetrically"}, {"frequency_cm-1": 1685, "symmetry": "B1u (∥ c)", "relative_intensity": 2, "raman_active": false, "kinetic_energy": "H 98%", "motion": "stretches Rh–H antisymmetrically"}, {"frequency_cm-1": 1713, "symmetry": "Ag", "relative_intensity": null, "raman_active": true, "kinetic_energy": "H 98%", "motion": "stretches Rh–H antisymmetrically"}, {"frequency_cm-1": 1744, "symmetry": "Ag", "relative_intensity": null, "raman_active": true, "kinetic_energy": "H 98%", "motion": "stretches Rh–H antisymmetrically"}, {"frequency_cm-1": 1744, "symmetry": "B2g", "relative_intensity": null, "raman_active": true, "kinetic_energy": "H 98%", "motion": "stretches Rh–H antisymmetrically"}, {"frequency_cm-1": 1748, "symmetry": "B1u (∥ c)", "relative_intensity": 65, "raman_active": false, "kinetic_energy": "H 98%", "motion": "stretches Rh–H antisymmetrically"}, {"frequency_cm-1": 1814, "symmetry": "B2g", "relative_intensity": null, "raman_active": true, "kinetic_energy": "H 99%", "motion": "stretches Rh–H antisymmetrically"}, {"frequency_cm-1": 1817, "symmetry": "B3u (∥ a)", "relative_intensity": 2, "raman_active": false, "kinetic_energy": "H 99%", "motion": "stretches Rh–H antisymmetrically"}, {"frequency_cm-1": 1966, "symmetry": "Au", "relative_intensity": null, "raman_active": false, "kinetic_energy": "H 100%", "motion": "stretches Rh–H antisymmetrically"}, {"frequency_cm-1": 1968, "symmetry": "B2u (∥ b)", "relative_intensity": 0, "raman_active": false, "kinetic_energy": "H 100%", "motion": "stretches Rh–H antisymmetrically"}, {"frequency_cm-1": 1974, "symmetry": "B1g", "relative_intensity": null, "raman_active": true, "kinetic_energy": "H 100%", "motion": "stretches Rh–H antisymmetrically"}, {"frequency_cm-1": 1977, "symmetry": "B3g", "relative_intensity": null, "raman_active": true, "kinetic_energy": "H 100%", "motion": "stretches Rh–H antisymmetrically"}, {"frequency_cm-1": 1991, "symmetry": "B3u (∥ a)", "relative_intensity": 0, "raman_active": false, "kinetic_energy": "H 100%", "motion": "stretches Rh–H"}, {"frequency_cm-1": 1992, "symmetry": "B1u (∥ c)", "relative_intensity": 0, "raman_active": false, "kinetic_energy": "H 100%", "motion": "stretches Rh–H"}, {"frequency_cm-1": 1994, "symmetry": "B2g", "relative_intensity": null, "raman_active": true, "kinetic_energy": "H 100%", "motion": "stretches Rh–H"}, {"frequency_cm-1": 1994, "symmetry": "Ag", "relative_intensity": null, "raman_active": true, "kinetic_energy": "H 100%", "motion": "stretches Rh–H"}, {"frequency_cm-1": 2102, "symmetry": "Ag", "relative_intensity": null, "raman_active": true, "kinetic_energy": "H 100%", "motion": "stretches Rh–H"}, {"frequency_cm-1": 2102, "symmetry": "B3u (∥ a)", "relative_intensity": 1, "raman_active": false, "kinetic_energy": "H 100%", "motion": "stretches Rh–H"}, {"frequency_cm-1": 2105, "symmetry": "B1u (∥ c)", "relative_intensity": 3, "raman_active": false, "kinetic_energy": "H 100%", "motion": "stretches Rh–H"}, {"frequency_cm-1": 2109, "symmetry": "B2g", "relative_intensity": null, "raman_active": true, "kinetic_energy": "H 100%", "motion": "stretches Rh–H"}]}}, "ground_state": {"method": "r²SCAN", "program": "dft", "energy_above_hull_meV_per_atom": 0, "magnetic_order": "none"}, "notes_on_the_results": {"notes": ["No line or strength counts as a value, since the structure is unstable.", "The Born charges, as means over directions and each element's atoms, are 1.05 for Li, −1.12 for Rh and −0.34 for H. A line's dipole needn't follow from the mean Born charges, since their principal values run from 0.56 to 1.37 for Li and from −1.22 to 0.12 for H.", "An imaginary frequency means that in r²SCAN the crystal would distort along that vibration. Moving the atoms along the vibration at 194i cm⁻¹ would lower the space group to P2_1/c."]}, "run_times": {"this_property": ["r²SCAN DFPT Γ-point phonons, permittivity and Born charges with their ground state (40 atoms, 24 k-points, further k-points of its own for the field's response): 53 s on 16 vCPUs (AMD EPYC)."]}}